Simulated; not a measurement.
{"material": "amorphous SiO₂/largely crystalline HfO₂ with an oxide layer of 75% Te and 25% Dy", "family": "dipole layers between amorphous silica and largely crystalline hafnia", "design": {"dopant": "Te", "codopant": "Dy", "share": 25}, "added_cations_1e14_per_cm2": {"Dy": 1.81, "Te": 5.44}, "method": "Learned potentials made this structure. NEP89 quenched the two films, and PET-MAD relaxed them, and then, with every mass set to 25 u, melted the middle of the stack at 5000 K, held it at 3200 K for 4.5 ps, cooled it to 1400 K in 9 ps and then to 100 K, and relaxed it. r²SCAN in our DFT code at 500 eV (PAW, Γ point, dipole correction) then relaxed it for up to 12 steps, towards 0.12 eV/Å. Atoms tagged 0 stayed where the potentials put them, and those tagged 2 moved as one body. The undoped stacks' and crystalline oxides' values were calculated beforehand in our DFT code, with the same PAW files. A threshold shift is the vacuum step of a blank, which is the same stack with a layer of HfO₂, less this stack's. The learned potential is poor for open 4f shells, so it melted Y in place of Dy, and only the DFT relaxation tells the two apart. There Dy is trivalent, with its 4f electrons held in the core, so their levels are left out of the gap.", "check_against_measurements": "This method missed its check: for six elements, differences between mean shifts were 0.32 V off, where 0.25 was allowed and predicting no change gives 0.44. That supports a large change's direction, and not its size. The other quantities are unchecked. Measured with Dy alone, in other stacks: about −0.25 V from a 1 nm cap, of which an unknown share reached the interface (Van Elshocht et al., Journal of Vacuum Science and Technology B 27, 209, 2009). No measured shift was compared for Te.", "limits": "There is no silicon channel, gate metal or fixed charge, and the layer was put at the interface by hand. The potentials have no explicit long-range electrostatics. PET-MAD's energies favour large dipoles more than r²SCAN's do, so it probably exaggerates differences between layers. The slab's free faces can set its gap. The melt's height is fixed by an assumed volume for each oxide, which the added thickness mostly repeats.", "note": "This is one small glass. Its step scatters from glass to glass by 0.6 to 1.2 V, depending on the layer, so only the mean of many is a prediction. A state's shares are as our DFT code divides it among the atoms, and another division would give other shares.", "caution": "Some of these results are doubtful; see the notes after them.", "zero_of_the_shifts": "The blank only adds HfO₂ to HfO₂, which should shift nothing, yet its vacuum step lies 0.26 ± 0.05 V from that of the stack with no layer, for an unknown cause. So the zero of these shifts is unsure by about that much, and those from the blank were mostly more negative than the measured ones.", "threshold_shift_of_all_cells_V": {"mean": -0.775, "standard_error": 0.076, "cells": 127, "mean_from_the_stack_with_no_layer": -0.503}, "r2SCAN": {"vacuum_step_hafnia_less_silica_eV": -0.453, "slab_gap_eV": 3.492, "highest_filled_state_shares": {"O": 0.95, "Si": 0.0, "Hf": 0.05, "Te": 0.0, "Dy": 0.0}, "lowest_empty_state_shares": {"O": 0.46, "Si": 0.0, "Hf": 0.03, "Te": 0.49, "Dy": 0.02}, "threshold_shift_V": -1.475, "largest_force_left_eV_per_angstrom": 0.183, "dopants": {"Dy": {"effective_coordination_number": 5.04, "oxygen_bond_angstrom": 2.21, "share_of_its_oxygens_on_Si": 0.27, "share_of_its_oxygens_on_Hf": 0.36}, "Te": {"effective_coordination_number": 3.07, "oxygen_bond_angstrom": 1.904, "share_of_its_oxygens_on_Si": 0.11, "share_of_its_oxygens_on_Hf": 0.56}}, "Si_O_Si_bridges": 44, "oxygens_on_one_Si": 8, "O_O_bonds": 0}, "structure_from_the_learned_potentials": {"cell_angstrom": [10.5, 10.5, 30.0], "elements": "O O O O Si O O Si Si Si O O Si O O O O Si Si O O O O O Si Si O Si O O O O O Si Si Si O Si Si Si Si O O O O O O Si O O O O O O O O O O Si Si Si O O Si O O Si O O O Si O O O O O Hf O O Hf O O O O Hf O O O O O O O Hf O Hf O Hf O O Hf O O Hf Hf Hf Hf O Hf Hf O O Hf O O Hf O O O O O O Hf Hf O Hf O O O O O Hf Hf Hf O O Hf O Hf O O Hf O O O Te O Te O Dy Dy Te O O O Te O O O O O O O O Te Te O O", "tags": "10110100000110001001000101100101011111111000110110010101111011101001000121111222212212211111221112221112111221121212212121112112121222221221122211111111111111111111111", "positions_angstrom": [[2.135, 6.832, 10.797], [8.428, 9.501, 7.554], [1.207, 2.411, 9.783], [5.85, 7.82, 21.126], [6.46, 1.243, 6.077], [3.008, 2.534, 18.932], [7.334, 5.438, 5.794], [0.918, 10.482, 6.592], [5.293, 10.36, 8.322], [8.407, 6.592, 6.253], [3.147, 2.494, 6.16], [6.742, 3.691, 11.568], [7.28, 8.018, 11.339], [2.041, 4.934, 6.131], [6.105, 4.55, 8.044], [6.341, 0.931, 7.67], [5.11, 10.328, 9.899], [0.314, 2.493, 8.404], [7.405, 8.448, 8.249], [1.821, 9.803, 10.185], [0.814, 1.424, 7.314], [8.409, 8.034, 5.422], [5.873, 8.886, 7.861], [4.807, 5.081, 10.4], [0.693, 5.272, 6.998], [5.17, 10.262, 11.496], [5.554, 1.273, 12.006], [3.574, 0.929, 6.206], [9.287, 2.164, 8.797], [5.244, 2.657, 9.709], [3.861, 0.274, 7.681], [3.72, 9.919, 12.091], [2.281, 0.068, 5.694], [0.488, 9.387, 9.351], [1.998, 7.175, 12.409], [0.069, 4.957, 12.171], [6.568, 0.801, 16.992], [0.847, 6.53, 9.797], [9.032, 1.257, 10.105], [4.613, 7.856, 20.054], [2.143, 10.019, 11.752], [7.872, 6.982, 7.745], [10.147, 10.115, 5.643], [5.003, 0.852, 5.407], [6.159, 9.063, 11.946], [10.5, 7.908, 9.748], [0.218, 3.897, 7.663], [6.262, 2.264, 10.909], [1.628, 1.021, 12.116], [9.927, 5.966, 6.227], [1.153, 6.205, 8.226], [6.778, 6.488, 11.208], [7.592, 0.254, 5.417], [1.518, 8.75, 12.577], [3.555, 4.084, 8.171], [7.461, 1.304, 10.392], [3.317, 6.865, 13.292], [5.608, 5.243, 13.173], [0.836, 2.246, 11.38], [6.264, 4.364, 6.412], [5.904, 5.183, 11.61], [9.771, 10.35, 9.824], [10.473, 5.395, 10.577], [4.898, 4.13, 9.085], [9.744, 1.886, 11.428], [6.743, 2.852, 5.963], [3.355, 4.049, 6.545], [1.047, 3.626, 12.18], [0.94, 9.397, 7.796], [4.732, 4.597, 5.857], [8.635, 9.6, 5.945], [7.586, 8.538, 9.849], [4.451, 9.559, 22.777], [0.469, 2.172, 18.443], [8.102, 9.557, 18.989], [2.487, 5.344, 18.634], [7.002, 6.162, 16.872], [7.22, 0.813, 24.537], [1.922, 9.557, 22.571], [0.68, 2.559, 24.159], [7.22, 7.815, 24.549], [9.214, 0.622, 16.963], [7.22, 4.308, 24.543], [4.777, 4.313, 24.585], [4.238, 0.789, 19.21], [4.776, 7.807, 24.588], [4.455, 2.561, 22.772], [8.358, 7.797, 20.957], [5.773, 0.839, 20.599], [8.098, 2.424, 18.763], [5.294, 2.749, 15.712], [2.689, 9.866, 18.826], [5.925, 2.56, 24.166], [9.698, 9.559, 22.78], [6.96, 2.635, 20.464], [0.493, 4.142, 20.596], [9.416, 0.728, 19.053], [4.778, 0.812, 24.588], [7.171, 6.068, 22.588], [5.924, 9.559, 24.169], [10.381, 2.824, 15.706], [3.167, 7.929, 20.798], [6.829, 2.914, 17.215], [0.675, 6.06, 24.162], [4.225, 4.352, 19.12], [1.53, 9.549, 20.413], [8.292, 0.839, 20.882], [3.337, 7.81, 23.057], [5.919, 6.06, 24.169], [3.068, 4.321, 20.92], [5.868, 4.701, 17.734], [8.584, 7.811, 23.07], [0.442, 0.822, 20.556], [7.17, 9.561, 22.584], [6.843, 5.959, 20.542], [4.454, 6.062, 22.769], [10.032, 4.313, 24.59], [1.364, 0.691, 16.101], [1.973, 7.813, 24.535], [10.459, 6.114, 18.755], [9.7, 6.063, 22.776], [1.61, 2.531, 20.45], [6.858, 9.624, 20.542], [3.052, 0.794, 20.912], [3.34, 4.311, 23.054], [3.954, 0.574, 16.996], [5.676, 4.289, 20.593], [1.927, 2.562, 22.571], [7.823, 2.171, 14.981], [1.973, 4.307, 24.528], [1.509, 5.773, 20.346], [3.342, 0.81, 23.054], [8.588, 4.312, 23.069], [10.033, 0.811, 24.588], [9.702, 2.563, 22.776], [0.678, 9.557, 24.161], [0.572, 7.708, 20.541], [8.59, 0.811, 23.066], [1.973, 0.808, 24.525], [5.204, 6.664, 15.943], [9.382, 7.883, 19.246], [1.924, 6.066, 22.575], [10.031, 7.808, 24.593], [7.175, 2.566, 22.582], [0.257, 6.041, 16.895], [8.128, 4.366, 20.937], [5.278, 0.849, 15.655], [9.199, 4.698, 12.92], [2.372, 9.393, 16.768], [7.482, 4.276, 14.05], [8.909, 7.936, 14.28], [7.559, 6.649, 14.688], [8.547, 8.068, 12.342], [0.101, 9.486, 18.811], [4.85, 7.57, 14.316], [9.156, 7.119, 16.754], [8.032, 9.474, 14.8], [4.882, 6.424, 19.366], [7.841, 4.488, 16.235], [7.618, 6.639, 18.76], [0.829, 6.188, 12.956], [5.474, 2.516, 18.792], [3.823, 8.871, 15.189], [1.412, 2.426, 16.83], [9.38, 1.11, 15.206], [5.11, 9.228, 19.287], [1.368, 7.472, 16.575]]}, "structure_after_r2SCAN": {"cell_angstrom": [10.5, 10.5, 30.0], "elements": "O O O O Si O O Si Si Si O O Si O O O O Si Si O O O O O Si Si O Si O O O O O Si Si Si O Si Si Si Si O O O O O O Si O O O O O O O O O O Si Si Si O O Si O O Si O O O Si O O O O O Hf O O Hf O O O O Hf O O O O O O O Hf O Hf O Hf O O Hf O O Hf Hf Hf Hf O Hf Hf O O Hf O O Hf O O O O O O Hf Hf O Hf O O O O O Hf Hf Hf O O Hf O Hf O O Hf O O O Te O Te O Dy Dy Te O O O Te O O O O O O O O Te Te O O", "tags": "10110100000110001001000101100101011111111000110110010101111011101001000121111222212212211111221112221112111221121212212121112112121222221221122211111111111111111111111", "positions_angstrom": [[2.105, 6.87, 10.787], [8.428, 9.501, 7.554], [1.206, 2.42, 9.78], [5.286, 7.899, 20.742], [6.46, 1.243, 6.077], [2.512, 2.7, 18.634], [7.334, 5.438, 5.794], [0.918, 10.482, 6.592], [5.293, 10.36, 8.322], [8.407, 6.592, 6.253], [3.147, 2.494, 6.16], [6.709, 3.739, 11.479], [7.286, 8.047, 11.348], [2.041, 4.934, 6.131], [6.105, 4.55, 8.044], [6.341, 0.931, 7.67], [5.09, 10.344, 9.886], [0.314, 2.493, 8.404], [7.405, 8.448, 8.249], [1.799, 9.823, 10.175], [0.814, 1.424, 7.314], [8.409, 8.034, 5.422], [5.873, 8.886, 7.861], [4.745, 5.112, 10.352], [0.693, 5.272, 6.998], [5.156, 10.284, 11.478], [5.503, 1.307, 11.969], [3.574, 0.929, 6.206], [9.287, 2.164, 8.797], [5.224, 2.652, 9.683], [3.861, 0.274, 7.681], [3.705, 9.907, 12.062], [2.281, 0.068, 5.694], [0.467, 9.395, 9.348], [1.915, 7.208, 12.391], [0.034, 4.968, 12.12], [5.895, 0.839, 16.584], [0.83, 6.543, 9.782], [9.025, 1.263, 10.107], [4.058, 7.954, 19.664], [2.125, 10.04, 11.737], [7.872, 6.982, 7.745], [10.147, 10.115, 5.643], [5.003, 0.852, 5.407], [6.166, 9.118, 11.925], [10.475, 7.914, 9.729], [0.218, 3.897, 7.663], [6.244, 2.285, 10.886], [1.651, 1.053, 12.111], [9.927, 5.966, 6.227], [1.153, 6.205, 8.226], [6.708, 6.541, 11.171], [7.592, 0.254, 5.417], [1.471, 8.792, 12.567], [3.555, 4.084, 8.171], [7.455, 1.323, 10.405], [3.203, 6.892, 13.313], [5.495, 5.233, 13.087], [0.836, 2.266, 11.379], [6.264, 4.364, 6.412], [5.842, 5.232, 11.55], [9.751, 10.355, 9.813], [10.472, 5.384, 10.522], [4.898, 4.13, 9.085], [9.751, 1.883, 11.425], [6.743, 2.852, 5.963], [3.355, 4.049, 6.545], [1.037, 3.653, 12.168], [0.94, 9.397, 7.796], [4.732, 4.597, 5.857], [8.635, 9.6, 5.945], [7.593, 8.554, 9.843], [3.894, 9.682, 22.417], [-0.018, 2.239, 17.988], [7.574, 9.669, 18.622], [1.773, 5.481, 18.166], [6.762, 6.137, 16.598], [6.662, 0.935, 24.176], [1.365, 9.68, 22.211], [0.122, 2.682, 23.799], [6.662, 7.938, 24.188], [8.53, 0.909, 16.633], [6.662, 4.431, 24.183], [4.219, 4.436, 24.225], [3.69, 0.913, 18.866], [4.219, 7.93, 24.228], [3.898, 2.684, 22.412], [7.811, 7.939, 20.596], [5.218, 0.922, 20.243], [7.582, 2.51, 18.497], [4.805, 2.966, 15.445], [2.161, 10.001, 18.474], [5.367, 2.682, 23.805], [9.141, 9.681, 22.42], [6.406, 2.718, 20.137], [-0.055, 4.241, 20.311], [8.874, 0.825, 18.699], [4.22, 0.934, 24.228], [6.614, 6.191, 22.228], [5.366, 9.682, 23.809], [9.865, 2.723, 15.15], [2.622, 8.054, 20.43], [6.361, 2.925, 16.913], [0.117, 6.182, 23.801], [3.752, 4.436, 18.761], [0.989, 9.685, 20.057], [7.737, 0.923, 20.537], [2.779, 7.932, 22.696], [5.362, 6.183, 23.809], [2.512, 4.535, 20.508], [5.536, 4.762, 17.515], [8.026, 7.934, 22.71], [-0.105, 0.963, 20.181], [6.612, 9.684, 22.224], [6.299, 6.047, 20.184], [3.896, 6.184, 22.409], [9.475, 4.436, 24.23], [0.704, 0.552, 15.735], [1.416, 7.935, 24.175], [9.909, 6.165, 18.571], [9.142, 6.186, 22.416], [1.069, 2.646, 20.086], [6.324, 9.699, 20.173], [2.493, 0.92, 20.552], [2.782, 4.433, 22.693], [3.276, 0.871, 16.618], [5.099, 4.379, 20.269], [1.369, 2.685, 22.211], [7.295, 2.07, 14.476], [1.416, 4.429, 24.168], [0.911, 5.901, 20.109], [2.784, 0.932, 22.694], [8.03, 4.434, 22.708], [9.476, 0.934, 24.228], [9.145, 2.686, 22.416], [0.121, 9.68, 23.8], [0.028, 7.859, 20.234], [8.033, 0.934, 22.705], [1.416, 0.93, 24.164], [4.968, 6.747, 15.768], [8.875, 7.991, 18.881], [1.366, 6.189, 22.215], [9.473, 7.93, 24.232], [6.618, 2.688, 22.222], [0.219, 5.936, 16.881], [7.565, 4.483, 20.577], [4.61, 1.099, 15.276], [9.139, 4.707, 12.79], [1.968, 9.444, 16.442], [7.392, 4.248, 13.848], [8.801, 7.833, 14.386], [7.381, 6.583, 14.494], [8.512, 8.07, 12.378], [-0.424, 9.603, 18.452], [4.702, 7.723, 14.211], [8.888, 7.083, 16.526], [7.791, 9.314, 14.863], [4.26, 6.512, 18.971], [7.528, 4.383, 16.038], [7.126, 6.778, 18.455], [0.754, 6.211, 12.913], [4.956, 2.61, 18.46], [3.658, 9.011, 15.074], [0.832, 2.344, 16.308], [8.782, 0.963, 14.824], [4.567, 9.325, 18.904], [1.068, 7.502, 16.42]]}, "notes_on_the_results": {"known_limit": "Where our DFT code holds a lanthanide's 4f shell in the core, it uses pslibrary's PAW files with an added f projector. That projector was set by agreement with VASP, so a repeat in VASP isn't wholly independent. "}, "run_times": ["melt and quench of 2 cells with the learned potential PET-MAD, 64 runs (167 atoms): 2,079 to 9,464 s each on 4 vCPUs (AMD EPYC, Intel Xeon).", "r²SCAN relaxation in our DFT code, 127 runs (167 atoms): 166 to 764 s each on 16 vCPUs (AMD EPYC, Intel Xeon).", "HSE06 single point in our DFT code, 4 runs (167 atoms): 463 to 773 s each on 16 vCPUs (AMD EPYC)."]}